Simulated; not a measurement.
{"formula": "Pt2GaSn", "space_group": "P2_1/m", "property": "surface energy and work function", "of": {"face": "(0 0 1)", "termination": "Ga, with 2 Pt at 0.85 Å beneath it as cut"}, "method": {"name": "r²SCAN on a slab", "program": "dft", "known_error": "In our r²SCAN tests, work functions were 0.2 eV too low on average and up to 0.7 (37 faces of 16 crystals), and five elements' mean surface energies within 21% of measurement; compounds' are untested."}, "notes": ["The surface stress is rough: in our test on one face of a metal, it went from 0.8 to 1.9 N/m with the mesh and the thickness.", "The cut breaks 18.0 Pt–Ga (2.58 Å) and 9.0 Pt–Pt (3.20 Å) bonds per nm², for the two new faces together.", "The slab is bare and stoichiometric. A learned potential (PET-OMat) chose its cut and starting positions, from which r²SCAN relaxed it. A reconstruction may have been missed, and no other thickness was tried.", "The values leave out spin–orbit coupling."], "structure": {"cell": {"a": 4.042, "b": 5.49, "c": 6.61, "beta": 96.42}, "sites": [["Pt", "4f", 0.2052, 0.0014, 0.2214], ["Ga", "2e", 0.6793, 0.25, 0.0928], ["Sn", "2e", 0.2605, 0.25, 0.5855]], "relaxed_in": "r²SCAN", "starting_structure": "a calculated one from the Alexandria database", "slab": {"atoms": 16, "thickness_A": 13.1, "surface_cell": {"a": 4.04, "b": 5.49, "gamma": 90.0}}}, "values": {"surface_energy_J_per_m2": 1.05, "work_function_eV": 4.59, "tensile_surface_stress_averaged_over_directions_N_per_m": -0.2, "outer_atoms_move_out_from_slab_middle_A": {"Ga": -0.21}}, "ground_state": {"method": "r²SCAN", "program": "dft", "energy_above_hull_meV_per_atom": 9, "magnetic_order": "none"}, "notes_on_the_results": {"notes": ["Another cut of this face gives 1.0 J/m²."]}, "run_times": {"this_property": ["The learned potential PET-OMat, first guess at the structure, which DFT may not use (8 atoms): 21 s on 4 vCPUs (AMD EPYC).", "The learned potential PET-OMat, screening and relaxations of candidate slabs, 4 runs (at most 112 atoms): from 29 s (1 face) to 5.6 min (15 faces) on 16 vCPUs (AMD EPYC), summing to 8.0 min.", "r²SCAN relaxation in a fixed cell, 5 runs (cell with vacuum): from 15 s (16 atoms, 63 k-points, 6 steps) to 77 s (24 atoms, 42 k-points, 5 steps) on 16 vCPUs, summing to 3.3 min.", "r²SCAN single point, 8 runs: from 12 s (8 atoms, 1,400 k-points) to 57 s (24 atoms, 98 k-points, cell with vacuum) on 16 vCPUs, summing to 4.2 min.", "Together these used 4.1 vCPU-hours.", "These runs were for 5 cuts of its faces together."]}}